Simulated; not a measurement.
{"formula": "MgNbOsGa", "space_group": "F-43m", "property": "orbital make-up of the electronic states", "method": {"name": "r²SCAN, with Löwdin's projections of the states", "program": "our DFT code", "known_error": "In our tests on 61 crystals, our DFT code and VASP agreed within 0.05 eV on a centre and 1 point on a share nine times in ten, but another choice of orbitals often changes a share by 10 to 60% of itself, and typically moves a centre by 0.1 eV, or by 0.3 for an early metal's d and 0.7 for a metal's p."}, "notes": ["Our DFT code projects the states on free atoms' orbitals, made orthogonal by Löwdin's method, and our own script averages over energy, so counts and shares are approximate.", "A shell's centre is the mean energy of the middle 80% of its filled states, over all its element's atoms, and its marks are the means around their 10% and 90% points. Its count includes its share of the bonds, so a formally empty shell has one too.", "Energies are from the valence-band top, and states are counted down to −12 eV, or −17 for Nb 4d, Ga 4s and Ga 4p. A shell may have gaps between its marks, so its centre is a mean and needn't be a level. Weight in a distant band can pull a mark far out, and the centre too.", "The shares of the highest filled and the lowest empty state are means over any states that are degenerate with them. Those within 0.3 eV can differ, since a flatter band nearby can outweigh that state.", "The rest of the states lies in shells that aren't named, such as most elements' outer s, or in no orbital, as between the atoms. Most metals' empty p shells aren't projected on, so their neighbours' counts and shares take in part of that weight.", "These states are calculated without spin–orbit coupling, which would split Os 5d.", "The remaining notes are on the crystal's structure and ground state.", "In an intermetallic compound, boride, carbide or silicide of a transition metal, the gap in r²SCAN can be too wide as well as too narrow."], "structure": {"cell": {"a": 6.272}, "sites": [["Mg", "4a", 0, 0, 0], ["Nb", "4c", 0.25, 0.25, 0.25], ["Os", "4b", 0.5, 0.5, 0.5], ["Ga", "4d", 0.75, 0.75, 0.75]], "relaxed_in": "r²SCAN", "starting_structure": "a calculated one from the Open Quantum Materials Database"}, "values": {"filled_shells": {"Nb 4d": {"electrons_per_atom": 4.5, "centre_eV": -2.43, "lower_mark_eV": -5.2, "upper_mark_eV": -0.8}, "Os 5d": {"electrons_per_atom": 7.1, "centre_eV": -2.54, "lower_mark_eV": -4.5, "upper_mark_eV": -1.0}, "Ga 4s": {"electrons_per_atom": 1.2, "centre_eV": -7.59, "lower_mark_eV": -8.9, "upper_mark_eV": -3.6}, "Ga 4p": {"electrons_per_atom": 2.8, "centre_eV": -3.38, "lower_mark_eV": -5.6, "upper_mark_eV": -0.8}}, "shares_within_0.3_eV_of_the_valence_band_top_percent": {"Os 5d": 43, "Nb 4d": 32, "Ga 4p": 14, "the rest": 11}, "shares_within_0.3_eV_of_the_conduction_band_bottom_percent": {"Nb 4d": 84, "Ga 4p": 6, "Os 5d": 4, "Ga 4s": 1, "the rest": 5}, "shares_of_the_highest_filled_state_percent": {"Os 5d": 45, "Nb 4d": 32, "Ga 4p": 11, "the rest": 12}, "shares_of_the_lowest_empty_state_percent": {"Nb 4d": 98, "the rest": 2}}, "ground_state": {"method": "r²SCAN", "program": "our DFT code", "energy_above_hull_meV_per_atom": 10, "magnetic_order": "none"}, "run_times": {"this_property": ["Our DFT code, r²SCAN single point with density of states (4 atoms, 8×8×8 k-mesh, 15×15×15 k-mesh for the density of states): 8 s on 4 vCPUs (AMD EPYC)."]}}